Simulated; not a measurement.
{"formula": "BaCu3O4", "space_group": "Cmmm", "property": "vacancy", "of": {"defect": "O vacancy", "charge": 0}, "method": {"name": "r²SCAN supercell, relaxed in a fixed cell", "program": "dft", "known_error": "In 25 pure metals the vacancy's energy was 0.3 eV from the measured one on average and up to 1.1 eV off, and O's in twelve oxides 0.8 eV and up to 1.9; no alloy or metallic compound was checked, and of magnetic compounds only two oxides, whose O vacancies were 0.3 and 0.9 eV too high."}, "notes": ["It is in an antiferromagnetic supercell of 64 atoms that repeats every 10.0 Å.", "In the compound the chemical potential of O is at most its element's, and wherever it is lower, the vacancy costs less by as much.", "Only the neutral defect was calculated, though in a crystal with a gap a charged one may cost less.", "The remaining notes are on the crystal's structure and ground state.", "r²SCAN can choose the wrong magnetic order, or give one to a crystal that really has none."], "caution": "The crystal's structure or ground state is in some doubt; see the notes after the results.", "values": {"formation_energy_with_its_atom_put_in_its_element_eV": 2.73, "the_same_with_no_atom_moved_eV": 3.16, "element_as": "O₂ molecules", "change_of_net_moment_muB": 0.0}, "structure": {"cell": {"a": 5.508, "b": 10.974, "c": 3.955}, "sites": [["Ba", "2a", 0, 0, 0], ["Cu", "2c", 0.5, 0, 0.5], ["Cu", "4j", 0, 0.2472, 0.5], ["O", "8q", 0.2425, 0.3721, 0.5]], "relaxed_in": "r²SCAN", "starting_structure": "a calculated one from the Materials Project"}, "ground_state": {"method": "r²SCAN", "program": "dft", "energy_above_hull_meV_per_atom": 11, "magnetic_order": "antiferromagnetic"}, "notes_on_the_results": {"notes": ["Relaxing moves the nearest atoms: 3 Cu by up to 0.11 Å inwards.", "The crystal's gap in r²SCAN is 0.58 eV, and the vacancy leaves no level deep in it, and no free electrons or holes. Its empty levels lie down to about 0.1 eV under the conduction band, and its filled levels lie in the valence band or near it, so any electrons that it frees lie that low, which doesn't rule out a deep donor.", "A learned potential (PET-OMat) gave DFT its first guess, and found no other low minimum by pushing the atoms around this vacancy.", "The remaining notes are on the crystal's structure and ground state.", "Learned potentials relaxed some other structures of this formula and put them higher, and DFT didn't calculate them, so one may still be lower.", "Without a U, the gap in r²SCAN of a compound with moments on an open d shell can be several times too narrow."]}, "run_times": {"this_property": ["The learned potential PET-OMat, relaxations of a supercell with a vacancy (63 atoms, 1 defect position): 43 s on 16 vCPUs (AMD EPYC).", "r²SCAN relaxation in a fixed cell, 2 runs (16 k-points, spin-polarised): 1.7 min (64 atoms, 5 steps) and 2.1 min (63 atoms, 7 steps) on 16 vCPUs (AMD EPYC).", "r²SCAN single point, 3 runs (spin-polarised): from 21 s (16 atoms, 180 k-points) to 2.5 min (63 atoms, 45 k-points) on 16 vCPUs (AMD EPYC), summing to 3.9 min.", "r²SCAN single point (16 atoms, 64 k-points, spin-polarised): 14 s on 4 vCPUs (AMD EPYC).", "Together these used 2.2 vCPU-hours.", "Its runs, timed or not, include those on the perfect crystal, but not any shared ones behind its element's energy."]}}